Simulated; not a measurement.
{"formula": "RbYSeS", "space_group": "P6_3mc", "property": "spin–orbit splittings at the band edges", "method": {"name": "r²SCAN with spin–orbit coupling", "program": "dft", "known_error": "In our tests on 11 semiconductors with no atom heavier than tellurium, r²SCAN's split-off energies were typically 5% under the measured ones (in Carrier and Wei, arXiv:cond-mat/0403409), while its gaps are usually too narrow, and its spin splittings have had only one test against measurement (Sakano et al., arXiv:1205.3005)."}, "notes": ["The bands, and so the gap, were made self-consistent with spin–orbit coupling, with no atom moved.", "The remaining notes are on the crystal's structure and ground state.", "The gap in r²SCAN+rVV10 is typically 20 to 30% too narrow, by our tests."], "values": {"r²SCAN_gap_without_the_coupling_eV": 2.46, "r²SCAN_gap_with_the_coupling_eV": 2.35, "valence_top_at": "Γ", "conduction_bottom_at": "M", "valence_spin_splitting_meV": 0, "valence_spin_splitting_coefficient_α_eV_Å": "under 0.05", "conduction_spin_splitting_meV": 0, "conduction_spin_splitting_coefficient_α_eV_Å": "under 0.05"}, "structure": {"cell": {"a": 4.115, "c": 15.536}, "sites": [["Rb", "2b", "1/3", "2/3", 0], ["Y", "2a", 0, 0, 0.2422], ["Se", "2b", "1/3", "2/3", 0.3456], ["S", "2b", "1/3", "2/3", 0.6497]], "relaxed_in": "r²SCAN+rVV10", "starting_structure": "a calculated one from the Open Quantum Materials Database"}, "ground_state": {"method": "r²SCAN+rVV10", "program": "dft", "energy_above_hull_meV_per_atom": 7, "magnetic_order": "none"}, "notes_on_the_results": {"notes": ["Without the coupling, neither edge is a threefold level that lies clear of the other bands, so no split-off energy is given.", "Spins at the valence edge: the band's two branches lie within 1 meV of each other. Near Γ they have no splitting that is linear in k, or one with a coefficient under 0.05 eV Å.", "Spins at the conduction edge: the band's two branches lie within 1 meV of each other. Near M they have no splitting that is linear in k, or one with a coefficient under 0.05 eV Å. The fit gives about 0.024, which is too small to be resolved here."]}, "run_times": {"this_property": ["r²SCAN single point, 2 runs (8 atoms): 10 s (72 k-points) and 13 s (243 k-points) on 4 vCPUs (Intel Xeon).", "r²SCAN single point with band energies, 2 runs (8 atoms, 72 k-points): 17 s (bands at 47 k-points) and 21 s (bands at 8 k-points) on 4 vCPUs (Intel Xeon).", "r²SCAN+SOC single point with band energies (8 atoms, 72 k-points, with a search for the band edges over many further k-points): 46 s on 16 vCPUs (Intel Xeon).", "Together these used 16 vCPU-minutes."]}}